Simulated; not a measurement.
{"formula": "Hf3NiRh2Al3", "space_group": "P-62m", "property": "optical response and colour of a metal", "method": {"name": "r²SCAN", "program": "dft", "known_error": "In our tests on 21 metals, its reflectance near 633 nm missed the measured one by 4 percentage points in the median, but by 19 to 28 in copper, TiN and AuAl₂, and in an earlier test by 38 in VN."}, "notes": ["The spectrum is that of independent particles, without local fields or spin–orbit coupling. The free electrons' damping isn't calculated, but taken as 0.1 eV. The transitions between bands are smeared by 0.1 eV, and their lifetimes, which would smooth peaks and dips, are left out.", "A reflectance is a flat surface's at normal incidence, and the colour is that of its mirror reflection in daylight. They and ε are means over polarisations. The film is free-standing and has that mean ε, and the sunlight is AM1.5G. The sphere is far smaller than the wavelength, and a value for a range is a mean over photon energy. The dip is the lowest clear local minimum from 390 to 750 nm, and its place is only rough.", "The lowest plasmon is taken as the first energy at which ε₁ rises through zero with an ε₂ under 2, or under 5 if that zero is sharp. The strongest peak of energy loss can lie far higher. Over 8 eV ε₁ often grazes zero, so the plasmon can be many eV wide, and another zero could have counted. Its energy hasn't been tested against measurement."], "structure": {"cell": {"a": 7.132, "c": 3.339}, "sites": [["Hf", "3f", 0.4016, 0, 0], ["Ni", "1a", 0, 0, 0], ["Rh", "2d", "1/3", "2/3", 0.5], ["Al", "3g", 0.7513, 0, 0.5]], "relaxed_in": "r²SCAN", "starting_structure": "a calculated one from the Open Quantum Materials Database"}, "values": {"unscreened_plasma_energy_of_free_electrons_eV": 3.33, "least_unscreened_plasma_energy_over_polarisations_eV": 1.9, "polarisation_of_plasmon_and_onset": "along c", "lowest_plasmon_eV": 17.82, "interband_onset_eV": null, "reflectance_percent": {"450 nm": 53, "550 nm": 54, "633 nm": 51, "650 nm": 51}, "permittivity_at_633_nm": {"ε1": 5.9, "ε2": 21}, "dip_in_reflectance": {"wavelength_nm": 600, "reflectance_percent": 50}, "interband_ε2": {"0.5 eV": 34, "0.75 eV": 15, "1 eV": 25, "1.25 eV": 37, "1.5 eV": 34, "2 eV": 21, "3 eV": 17, "5 eV": 10}, "colour_CIELAB": {"L*": 78, "a*": -4, "b*": 0, "C*": 4}, "sunlight_absorbed_by_an_opaque_piece_percent": 44, "daylight_through_a_10_nm_film_percent": 18, "width_of_hyperbolic_range_eV": 0.13, "absorption_of_a_small_sphere_in_water_um2_per_um3": {"400 to 700 nm": 12, "700 to 1350 nm": 4.2}, "mean_interband_ε2_from_800_to_2500_nm": 27}, "ground_state": {"method": "r²SCAN", "program": "dft", "energy_above_hull_meV_per_atom": 0, "magnetic_order": "none"}, "notes_on_the_results": {"notes": ["The free electrons' plasma energy is 3.33 eV (1.9 across c and 5.1 along c). The plasmon is given for light polarised along c, where the crystal conducts best. That polarisation's ε₁ first rises through zero at 1.01 eV, but with an ε₂ of 21 that is too damped to count as a plasmon. The lowest zero that is sharp, or has little loss, is the plasmon at 17.82 eV.", "Up to 8 eV, the mean ε₂ of the transitions between bands has local peaks of 38 at 1.3 eV and 27 at 2.3 eV. For light polarised along c, the ε₂ of the transitions between bands is already over 1 at 0.3 eV, the lowest energy that is looked at, so no onset is given. A clear window, in which it stays under 1 just above the plasmon, is looked for only where the plasmon lies under 5 eV.", "The absorption of a small sphere of it in water has no strong, clear peak between 0.5 and 5 eV, but rises to 52 μm² per μm³ by 5 eV. The sphere's plasmon needs ε₁ near −3.5 and a small ε₂.", "From 0.70 eV to 0.83 eV the crystal is hyperbolic: ε₁ is negative for one polarisation and positive for another, and in both larger in size than ε₂. The loss matters least at 0.79 eV, where ε is 26 + 19i across c and −22 + 15i along c. Its lower end is set by the positive ε₁, and just beyond it ε is 18 + 19i across c. Its upper end is set by the negative ε₁, and just beyond it ε is −15 + 16i along c."]}, "run_times": {"this_property": ["r²SCAN single point with independent-particle optics (9 atoms, 468 k-points, 75 empty bands, k·p interpolation between the k-points): 60 min on 4 vCPUs (AMD EPYC)."]}}